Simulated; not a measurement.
{"formula": "BaIr2O6", "space_group": "R3", "property": "dielectric response", "method": {"name": "PBEsol+U (U = 2.5 eV on Ir) perturbation theory, at 0 K", "program": "dft", "known_error": "In our tests of PBEsol on magnetic insulators, nearly all with a U, the electronic permittivity was typically 17% above the measured one (17 crystals, whose mean errors ran from 5 to 40%), and the static one typically 15% off, mostly too high, and at worst by about 43% (19, many measured at room temperature), but no tested crystal had a moment on a 4d or 5d metal."}, "notes": ["HSE06, or a U, can also open a gap in a crystal that is really a metal, and an insulator's response then doesn't apply to it.", "The remaining notes are on the crystal's structure and ground state.", "Without a U, r²SCAN can turn an insulating oxide or halide with moments into a metal.", "The magnetic orders were compared without spin–orbit coupling, which is strong on Ir, and can change which is lowest.", "r²SCAN can give a metal moments that are too large, or that the real one lacks, and can choose the wrong order."], "caution": "Some of these results are doubtful; see the notes after them.", "values": {"static_permittivity": null, "electronic_permittivity": null, "ionic_permittivity": null, "refractive_index": null, "principal_refractive_indices": null, "birefringence": null, "reflectance_below_the_gap": null, "electronic_polarisability_Å3_per_formula_unit": null, "static_permittivity_tensor": null, "electronic_permittivity_tensor": null, "born_charges_e": null, "infrared_active_frequencies_cm-1": null, "permittivity_that_each_adds": null, "other_optical_frequencies_cm-1": null, "highest_polar_longitudinal_frequency_cm-1": null}, "structure": {"cell": {"a": 13.362, "c": 8.107}, "sites": [["Ba", "9b", 0.089, 0.5469, 0], ["Ir", "9b", 0.0569, 0.6059, 0.5564], ["Ir", "9b", 0.1168, 0.389, 0.6781], ["O", "9b", 0.0018, 0.6401, 0.7638], ["O", "9b", 0.0065, 0.3491, 0.1586], ["O", "9b", 0.0783, 0.2079, 0.0207], ["O", "9b", 0.0876, 0.5448, 0.3555], ["O", "9b", 0.1973, 0.7504, 0.5379], ["O", "9b", 0.2116, 0.7871, 0.8811]], "relaxed_in": "r²SCAN", "starting_structure": "a calculated one from the Materials Project"}, "ground_state": {"method": "r²SCAN", "program": "dft", "energy_above_hull_meV_per_atom": 44, "magnetic_order": "antiferromagnetic"}, "notes_on_the_results": {"notes": ["No permittivity is given. In r²SCAN the gap is under 0.3 eV, so the crystal was relaxed again in PBEsol+U, with a U of 2.5 eV on Ir. These results are for that crystal, and the structure that is given is the one from which it began. The new cell is 1.1% smaller. In PBEsol+U the crystal has no gap, so it screens a steady field completely.", "The crystal has no gap in r²SCAN, and a separate run found one of 0.88 eV in HSE06. That gap is without spin–orbit coupling, which could narrow or close it.", "The remaining notes are on the crystal's structure and ground state.", "Another structure of this formula, one from OQMD in space group P-31m, lies 23 meV per atom below the crystal.", "By the formula's charges, its Ir has four 5d electrons, and in an octahedron spin–orbit coupling usually leaves such an ion with no moment (J = 0). So the real crystal may well have no moments on Ir, and no order of them. In our tests K₂OsBr₆ and Ba₂YIrO₆ kept their moments even with the coupling, though both are really non-magnetic (Warzanowski et al., doi:10.1103/PhysRevB.108.125120, 2023; and Hammerath et al., arXiv:1707.06027, 2017).", "Spin–orbit coupling takes the ground state's largest spin moment from 0.44 to 0.28 μB."]}, "run_times": {"this_property": ["PBEsol+U single point, 7 runs (54 atoms, spin-polarised): from 14 s (3×3×3 k-mesh) to 64 s (108 k-points) on 16 vCPUs (AMD EPYC), summing to 4.2 min.", "PBEsol+U search for the lowest filling of the orbitals (54 atoms, 4 k-points, spin-polarised, light settings): 88 s on 4 vCPUs (Intel Xeon).", "PBEsol+U relaxation (54 atoms, 54 k-points, spin-polarised, 6 steps): 85 s on 16 vCPUs (AMD EPYC).", "PBEsol+U single point with band energies (54 atoms, 108 k-points, bands at 46 k-points, spin-polarised): 2.2 min on 16 vCPUs (AMD EPYC).", "Together these used 2.2 vCPU-hours."]}}